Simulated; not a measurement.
{"formula": "BaSn2S5", "space_group": "Pccn", "property": "relaxed structure and formation energy", "method": {"name": "r²SCAN+rVV10", "program": "dft", "known_error": "On compounds with a large volume per atom in our tests, it missed measured formation enthalpies by 0.06 eV per atom and volumes by 1.7% on average. Its competing phases and elements may have used one too. Put on one zero, their energies agreed within 0.13 meV per atom in nine of ten, but about one magnetic run in fifty ended in another state."}, "notes": ["A learned potential took the relaxation's first steps, and DFT finished it. No distortion of lower symmetry was looked for, except any that an order of spins or orbitals brings, so the crystal may be unstable against one.", "The values with spin–orbit coupling rest on a further run, with no atom moved. All the others leave it out.", "The hull is built from a list of measured and predicted phases of these elements, in the same method. Most of those were relaxed by a learned potential and then loosely by DFT, which in a few left the potential's cell as it was.", "A label such as S1 counts that element's sites, in the structure's order.", "The formation energy is relative to bcc Ba, grey Sn and orthorhombic S₈.", "Our list of phases has no other structure of this formula, so none was compared.", "The gap in r²SCAN+rVV10 is typically 20 to 30% too narrow, by our tests."], "values": {"formation_energy_eV_per_atom": -1.047, "energy_above_hull_meV_per_atom": 6, "cohesive_energy_eV_per_atom": 4.11, "band_gap_eV": 1.97, "gap_is_direct": false, "least_direct_gap_eV": 2.04, "density_g_per_cm3": 4.39, "volume_Å3_per_atom": 25.31, "magnetic_order": "none", "formation_energy_with_spin_orbit_eV_per_atom": -1.044, "band_gap_with_spin_orbit_eV": 1.97, "least_direct_gap_with_spin_orbit_eV": 2.04, "dimensions_of_bonding": 3, "is_polar": false, "nearest_neighbours_Å": {"Sn–S": 2.44, "Ba–S": 3.2}, "neighbours": {"Ba": "10 S at 3.20 to 3.54 Å", "Sn": "5 S at 2.44 to 2.59 Å [SnS₅ trigonal bipyramid]", "S1": "2 Sn at 2.50 Å (109° apart) and 2 Ba at 3.37 Å", "S2": "2 Sn at 2.44 and 2.59 Å (91° apart) and 2 Ba at 3.31 and 3.54 Å", "S3": "2 Sn at 2.45 and 2.54 Å (95° apart) and 2 Ba at 3.20 and 3.43 Å"}, "shortest_distances_of_other_pairs_Å": {"Sn–Sn": 3.58}, "lowest_mixture_of_other_formulas": [{"formula": "BaSnS3", "space_group": "Pnma", "share_of_atoms": 0.625, "formation_energy_eV_per_atom": -1.373, "structure_is_from": "the Materials Project"}, {"formula": "SnS2", "space_group": "P-3m1", "share_of_atoms": 0.375, "formation_energy_eV_per_atom": -0.521, "structure_is_from": "the Materials Project"}], "energy_above_that_mixture_meV_per_atom": 6}, "measured": ["Measured at an unlisted temperature: a = 6.674 Å, b = 10.607 Å and c = 11.394 Å (Luo et al., Inorganic Chemistry, 2012; COD 4331672). The relaxed volume is 0.4% larger. In the measured cell, the relaxed fractional coordinates put every atom within 0.02 Å of its measured place.", "Measured on BaSn2S5 (orthorhombic): band gap 2.35 eV (single crystal, approximate value).", "Measured on BaSn2S5 (orthorhombic): density 4.407 g/cm³ (single crystal, X-ray diffraction).", "Measured: volume 25.21 Å³/atom (293 K, diffraction)."], "structure": {"cell": {"a": 6.673, "b": 10.693, "c": 11.352}, "sites": [["Ba", "4c", 0.25, 0.25, 0.1979], ["Sn", "8e", 0.2463, 0.5597, 0.4716], ["S", "4d", 0.25, 0.75, 0.3438], ["S", "8e", 0.0499, 0.5287, 0.6505], ["S", "8e", 0.0708, 0.1357, 0.4364]], "relaxed_in": "r²SCAN+rVV10", "before_relaxation": {"source": "a measured one from the Crystallography Open Database", "space_group": "Pccn", "cell": {"a": 6.674, "b": 10.607, "c": 11.394}, "sites": [["Ba", "4c", 0.25, 0.25, 0.198], ["Sn", "8e", 0.2465, 0.5596, 0.4728], ["S", "4d", 0.25, 0.75, 0.3455], ["S", "8e", 0.0501, 0.5292, 0.6492], ["S", "8e", 0.0702, 0.1349, 0.4349]]}}, "notes_on_the_results": {"notes": ["Through its 10 S, Ba shares edges with 2 Ba and 8 Sn, and corners with 6 Ba and 4 Sn. Through its 5 S, Sn shares edges with 4 Ba and 2 Sn, and corners with 2 Ba and 1 Sn (Sn–S–Sn 109°).", "The relaxed crystal is itself among the listed phases, one from the Materials Project, and the Materials Project or the COD lists a sample in its space group.", "No moments survive from a start with parallel spins.", "The band gap is indirect, from a point near k = (0, 0, 0.39) to Γ. At their nearest, the two edges' k-points lie 0.22 Å⁻¹ apart. The least direct gap lies at Γ. Here k is in the reciprocal axes of the conventional cell."]}, "run_times": {"relaxation_and_ground_state": ["The learned potential PET-MAD, first guess at the structure, which DFT may not use (32 atoms): 12 s on 4 vCPUs (AMD EPYC).", "r²SCAN+rVV10 single point, 2 runs (32 atoms): 11 s (12 k-points, spin-polarised) and 14 s (54 k-points) on 16 vCPUs (AMD EPYC).", "r²SCAN+rVV10 single point (32 atoms, 12 k-points): 20 s on 4 vCPUs (AMD EPYC).", "r²SCAN+rVV10 relaxation (32 atoms, 12 k-points, 6 steps): 21 s on 16 vCPUs (AMD EPYC).", "r²SCAN+rVV10 single point with band energies, 3 runs (32 atoms, 12 k-points): from 13 s (bands at 7 k-points) to 31 s (bands at 48 k-points) on 16 vCPUs (AMD EPYC), summing to 60 s.", "r²SCAN+rVV10+SOC single point with band energies (32 atoms, 12 k-points, bands at 12 k-points): 32 s on 16 vCPUs (AMD EPYC).", "Together these used 39 vCPU-minutes."]}}